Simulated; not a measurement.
{"formula": "Li2TiO3", "space_group": "C2/c", "property": "surface energy and band edges", "of": {"face": "(0 0 1)", "termination": "half a plane of Li, with 3 O at 1.30 Å beneath it as cut"}, "method": {"name": "r²SCAN on a slab, with HSE06 for the band edges that are marked so", "program": "dft", "known_error": "In our tests on ten faces, ionisation energies were on average 0.4 eV off in HSE06 and 0.8 in r²SCAN, and up to 1.1 and 1.7 too low (MgO), and seven faces' affinities 0.3 and 0.4 eV off on average, and up to 0.9 and 1.2; the surface energy is untested."}, "notes": ["The cut leaves half of one plane on each side, and a face that ends in a whole plane can have very different values.", "The cut breaks 40.7 Li–O (2.03 to 2.19 Å) bonds per nm², for the two new faces together.", "The slab is bare and stoichiometric. A learned potential (PET-OMat) chose its cut and starting positions, from which r²SCAN relaxed it, with its middle held. A reconstruction may have been missed.", "The remaining notes are on the crystal's structure and ground state.", "In a wide-gap oxide of Ti, V, Nb, Ta, Mo or W, the gap in r²SCAN is typically 0 to 15% below the measured edge of absorption, by our tests."], "structure": {"cell": {"a": 5.047, "b": 8.761, "c": 9.694, "beta": 100.23}, "sites": [["Li", "4c", 0.25, 0.25, 0], ["Li", "4e", 0, 0.5842, 0.25], ["Li", "8f", 0.2396, 0.4203, 0.4995], ["Ti", "4e", 0, 0.2494, 0.25], ["Ti", "4e", 0, 0.9172, 0.25], ["O", "8f", 0.1057, 0.0842, 0.1365], ["O", "8f", 0.1389, 0.406, 0.1341], ["O", "8f", 0.1401, 0.2371, 0.6364]], "relaxed_in": "r²SCAN", "starting_structure": "a measured one from the Crystallography Open Database", "slab": {"atoms": 144, "thickness_A": 28.6, "surface_cell": {"a": 5.06, "b": 8.75, "gamma": 89.9}}}, "values": {"surface_energy_J_per_m2": 1.05, "ionisation_energy_eV": 4.28, "electron_affinity_eV": 0.72, "ionisation_energy_hse06_eV": 5.01, "electron_affinity_hse06_eV": 0.25, "gap_at_face_eV": 3.56, "tensile_surface_stress_averaged_over_directions_N_per_m": -1.4, "outer_atoms_move_out_from_slab_middle_A": {"Li": -0.43}}, "ground_state": {"method": "r²SCAN", "program": "dft", "energy_above_hull_meV_per_atom": 0, "magnetic_order": "none"}, "notes_on_the_results": {"notes": ["Another cut of this face gives 1.04 J/m²."]}, "run_times": {"this_property": ["The learned potential PET-OMat, first guess at the structure, which DFT may not use (24 atoms): 12 s on 4 vCPUs (AMD EPYC).", "The learned potential PET-OMat, screening and relaxations of candidate slabs, 4 runs: from 2.1 min (at most 128 atoms, 1 face) to 10 min (at most 128 atoms, 16 faces) on 16 vCPUs (AMD EPYC), summing to 21 min.", "r²SCAN relaxation in a fixed cell, 8 runs (cell with vacuum): from 37 s (96 atoms, 8 k-points, 7 steps) to 90 s (192 atoms, 4 k-points, 6 steps) on 16 vCPUs (AMD EPYC), summing to 7.4 min.", "r²SCAN single point, 13 runs: from 10 s (48 atoms, 36 k-points) to 70 s (144 atoms, 12 k-points, cell with vacuum) on 16 vCPUs (AMD EPYC), summing to 8.2 min.", "r²SCAN single point, 2 runs (24 atoms, 72 k-points): 16 to 17 s each on 4 vCPUs.", "r²SCAN single point with band energies, 4 runs (cell with vacuum): from 1.9 min (144 atoms, 12 k-points, bands at 29 k-points) to 2.4 min (192 atoms, 6 k-points, bands at 17 k-points) on 16 vCPUs (AMD EPYC), summing to 8.6 min.", "r²SCAN single point with band energies, 2 runs (24 atoms, bands at 1 k-point): 9 s (30 k-points) and 10 s (32 k-points) on 4 vCPUs (AMD EPYC).", "HSE06 single point with band energies (24 atoms, 30 k-points, bands at 5 k-points): 16 s on 16 vCPUs (AMD EPYC).", "HSE06 single point, 4 runs (cell with vacuum): from 1.7 min (120 atoms, 2 k-points) to 3.0 min (120 atoms, 4 k-points) on 16 vCPUs (AMD EPYC), summing to 8.6 min.", "Together these used 14 vCPU-hours.", "These runs were for 4 cuts of its faces together."]}}